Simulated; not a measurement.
{"formula": "BaPu2F8", "space_group": "P-1", "property": "relaxed structure and formation energy", "method": {"name": "r²SCAN+U (U = 1 eV on Pu)", "program": "dft", "known_error": "On 18 oxides and halides of Np and Pu in our tests, each left out of the fit of its elements' energies, it missed measured formation enthalpies by 0.04 eV per atom on average, but, partly against estimated enthalpies, it put some halides 0.05 to 0.27 too low."}, "notes": ["A learned potential took the relaxation's first steps, and DFT finished it. No distortion of lower symmetry was looked for, except any that an order of spins or orbitals brings, so the crystal may be unstable against one.", "The values with spin–orbit coupling rest on a further run, with no atom moved and the spins started along c. All the others leave it out.", "The hull is built from a list of measured and predicted phases of these elements, in the same method. Most of those were relaxed by a learned potential and then loosely by DFT, which in a few left the potential's cell as it was.", "The energies of the metals with a U, and of O₂, F₂ and Cl₂, each have a shift that is fitted to measured formation enthalpies.", "The density takes Pu's mass number as 244.", "A label such as F1 counts that element's sites, in the structure's order.", "The formation energy is relative to bcc Ba, Pu's fitted energy and F₂'s fitted energy.", "The moments on plutonium are the spins alone, without the orbital moment, which opposes the spin and is usually as large or larger. The real moments on plutonium, and their order, may be quite different, or they may vanish. With five 5f electrons plutonium's real moment is about 1 μB at most, and with six it is zero, so a larger spin here doesn't mean a larger real moment.", "Plutonium has no stable isotope, so this crystal is radioactive.", "The formation energy isn't corrected for spin–orbit coupling.", "In our tests on NpO₂ and PuO₂, the gap in r²SCAN+U was 0.9 to 1.4 eV too narrow (against the measured gaps in McCleskey et al., J. Appl. Phys. 113, 013515, 2013).", "With spin–orbit coupling a gap in r²SCAN+U is usually too narrow, so it needn't be nearer the real one than the gap without.", "r²SCAN+U can choose the wrong magnetic order, or give one to a crystal that really has none."], "caution": "Some of these results are doubtful; see the notes after them.", "values": {"formation_energy_eV_per_atom": -4.194, "energy_above_hull_meV_per_atom": 26, "band_gap_eV": 1.8, "gap_is_direct": false, "least_direct_gap_eV": 1.82, "density_g_per_cm3": 7.97, "volume_Å3_per_atom": 14.72, "magnetic_order": "antiferromagnetic", "kind_of_order_is_decided_in_this_method": true, "net_moment_μB_per_formula_unit": 0.0, "band_gap_with_spin_orbit_eV": 1.64, "dimensions_of_bonding": 3, "is_polar": false, "nearest_neighbours_Å": {"Pu–F": 2.31, "Ba–F": 2.61}, "neighbours": {"Ba": "12 F at 2.61 to 3.26 Å [distorted BaF₁₂ cuboctahedron]", "Pu": "9 F at 2.31 to 2.81 Å", "F1": "2 Pu at 2.31 and 2.37 Å (126° apart) and 1 Ba at 2.61 Å", "F2": "3 Pu (1 at 2.42, 1 at 2.46 and 1 at 2.81 Å, the nearest two 108° apart) and 1 Ba at 2.78 Å", "F3": "2 Pu at 2.41 and 2.46 Å (111° apart) and 2 Ba at 2.93 and 3.26 Å", "F4": "2 Pu at 2.34 and 2.62 Å and 2 Ba at 2.67 and 2.86 Å"}, "shortest_distances_of_other_pairs_Å": {"Pu–Pu": 3.95}, "lowest_mixture_of_other_formulas": [{"formula": "PuF3", "space_group": "P6_3cm", "share_of_atoms": 0.727, "formation_energy_eV_per_atom": -4.229, "structure_is_by_analogy": true}, {"formula": "BaF2", "space_group": "Fm-3m", "share_of_atoms": 0.273, "formation_energy_eV_per_atom": -4.197, "structure_is_from": "the Materials Project"}], "energy_above_that_mixture_meV_per_atom": 26}, "structure": {"cell": {"a": 4.172, "b": 6.22, "c": 7.05, "alpha": 65.81, "beta": 76.81, "gamma": 88.64}, "sites": [["Ba", "1a", 0, 0, 0], ["Pu", "2i", 0.3954, 0.3316, 0.3347], ["F", "2i", 0.056, 0.762, 0.7643], ["F", "2i", 0.1777, 0.424, 0.6384], ["F", "2i", 0.4249, 0.9274, 0.3534], ["F", "2i", 0.4657, 0.6942, 0.0362]], "relaxed_in": "r²SCAN+U (U = 1 eV on Pu)", "before_relaxation": {"source": "a calculated one from the Alexandria database", "space_group": "C2/m", "cell": {"a": 7.294, "b": 10.976, "c": 4.447, "beta": 100.41}, "sites": [["Ba", "2a", 0, 0, 0], ["Pu", "4h", 0, 0.3242, 0.5], ["F", "4g", 0, 0.2506, 0], ["F", "4i", 0.378, 0, 0.2172], ["F", "8j", 0.1868, 0.1389, 0.5729]]}}, "notes_on_the_results": {"notes": ["The lowest orders that were compared lie within 1 meV per magnetic atom of each other, so in this method the crystal would order only below about 10 K, if at all, unless other pairs of spins couple more strongly.", "The crystal's relaxation moved far from the starting structure.", "The crystal's relaxation began in space group C2/m with 11 atoms in the primitive cell, and didn't keep that symmetry.", "Through its 12 F, Ba shares faces with 2 Ba and 4 Pu, edges with 6 Pu, and corners with 2 Pu. Through its 9 F, Pu shares faces with 2 Ba, edges with 3 Ba and 6 Pu, and a corner with 1 Ba.", "Another structure of this formula, one from Alexandria in space group C2/m, lies 7 meV per atom above the crystal.", "Occupations of the f shells' natural orbitals, out of 1 for each spin, with U = 1 eV on Pu: Pu, majority 0.99 × 5, 0.05, 0.04 and minority 0.04, 0.03, 0.02 × 3, 0.01 × 2. These 5f orbitals are found without spin–orbit coupling, which would mix them, so the real states are combinations of them.", "The electrons with a U may settle in several states, and this is the lowest that a search found in this cell. The orbitals with a U have less symmetry than the starting structure, and the atoms were free to follow. An order of f orbitals can distort a crystal far more here than it really does.", "The band gap is indirect, from Γ to the zone-boundary point k = (0, 0.5, 0). The least direct gap lies at the zone-boundary point k = (0, 0.5, 0). Here k is in the reciprocal axes of the conventional cell."]}, "run_times": {"relaxation_and_ground_state": ["The learned potential PET-OMat, first guess at the structure, which DFT may not use (11 atoms): 13 s on 4 vCPUs (Intel Xeon).", "r²SCAN+U single point, 13 runs (11 atoms, spin-polarised): from 20 s (45 k-points, light settings) to 3.0 min (60 k-points, light settings) on 4 vCPUs, summing to 16 min.", "r²SCAN+U single point, 24 runs (spin-polarised): from 19 s to 3.2 min (both of those: 22 atoms, 36 k-points, light settings) on 16 vCPUs, summing to 21 min.", "r²SCAN+U search for the lowest filling of the orbitals, 3 runs (11 atoms, 16 k-points, spin-polarised, light settings): 46 s to 6.6 min each on 4 vCPUs, summing to 8.2 min.", "r²SCAN+U relaxation, 4 runs (11 atoms, spin-polarised): from 38 s (60 k-points, 3 steps) to 12 min (75 k-points, 15 steps) on 16 vCPUs, summing to 24 min.", "r²SCAN+U single point with band energies, 2 runs (11 atoms, 240 k-points, spin-polarised): 46 s (bands at 30 k-points) and 70 s (bands at 215 k-points) on 16 vCPUs.", "r²SCAN+U single point with band energies (11 atoms, 45 k-points, bands at 14 k-points, spin-polarised): 83 s on 4 vCPUs (Intel Xeon).", "r²SCAN+U+SOC single point with band energies, 2 runs (11 atoms, 45 k-points): 1.8 min (bands at 14 k-points) and 11 min (with a search for the band edges over many further k-points) on 16 vCPUs.", "Together these used 18 vCPU-hours."]}}